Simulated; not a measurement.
{"formula": "CoP4", "space_group": "P2_1/c", "property": "electric field gradients and quadrupole couplings", "method": {"name": "r²SCAN", "program": "dft", "known_error": "In our tests on 74 crystals, none a known magnet or with a U, 83 quadrupole couplings lay typically 10% from the measured ones, but small ones can be far off, and in four salts with nearly degenerate d orbitals Fe's Mössbauer splittings were mostly 1.6 to 3 times too large."}, "notes": ["The gradients are for atoms at rest. Vzz is the tensor's principal value of largest size. A coupling is the size of eQVzz/h, for the isotope's tabulated quadrupole moment Q (Stone, IAEA, INDC(NDS)-0833, 2021). A site's number counts its element's sites in the structure's order.", "The gradients are those of the magnetic state, whose order, uneven filling of the orbitals or slight distortion can give a site a gradient or an asymmetry that the structure's symmetry forbids. Where it makes a site's atoms differ, the largest is given. An NQR line leaves out the hyperfine field of that order, which would split it.", "The remaining notes are on the crystal's structure and ground state.", "r²SCAN puts the magnetic metals Cr, Fe and Co too low in energy beside many of their compounds, so one that has been made can seem unstable, most of all where that element is among its competing phases."], "caution": "Some of these results are doubtful; see the notes after them.", "values": {"sites": {"Co": {"Vzz_1e21_V_per_m2": -2.78, "asymmetry": 0.19, "Vzz_axis": "at 29° to its shortest bond (to P)", "isotope": "59Co", "quadrupole_coupling_size_MHz": 28.2, "highest_NQR_line_MHz": 6.03}, "P1": {"Vzz_1e21_V_per_m2": -6.98, "asymmetry": 0.69}, "P2": {"Vzz_1e21_V_per_m2": -4.48, "asymmetry": 0.17}}}, "structure": {"cell": {"a": 4.701, "b": 4.669, "c": 6.686, "beta": 100.18}, "sites": [["Co", "2a", 0, 0, 0], ["P", "4e", 0.21, 0.1902, 0.7486], ["P", "4e", 0.3755, 0.6571, 0.0797]], "relaxed_in": "r²SCAN", "starting_structure": "a calculated one from the Alexandria database"}, "ground_state": {"method": "r²SCAN", "program": "dft", "energy_above_hull_meV_per_atom": 102, "magnetic_order": "antiferromagnetic"}, "notes_on_the_results": {"notes": ["By Löwdin's projections, Co's d orbitals hold 7.94 electrons, and dxy + dx²−y² − (dxz + dyz)/2 − dz² is −0.04, with z along the axis of Vzz. These counts move charge from anions to cations, so they compare only between sites with like neighbours, and to about 0.03 electron. A positive imbalance makes Vzz more positive, but uneven p orbitals, which aren't counted, often outweigh it.", "At P1 and P2, a coarser mesh of k-points may change the gradient by up to a quarter, or by 0.04 × 10²¹ V/m² where it is small.", "The remaining notes are on the crystal's structure and ground state.", "Only some starts reach its moments, and DFT often gives such a metal moments that the real one lacks, so this one's may not be real.", "The ground state's bands, in r²SCAN, touch or overlap only slightly, and that functional can close a real gap."]}, "run_times": {"this_property": ["r²SCAN single point with electric field gradients, 2 runs (20 atoms, spin-polarised): 35 s (324 k-points) and 56 s (630 k-points) on 16 vCPUs (AMD EPYC).", "r²SCAN single point (20 atoms, 336 k-points, spin-polarised): 36 s on 16 vCPUs (AMD EPYC).", "Together these used 34 vCPU-minutes."]}}